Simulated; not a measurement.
{"formula": "Na2MnSnSe4", "space_group": "I-4", "property": "relaxed structure and formation energy", "method": {"name": "r²SCAN+rVV10", "program": "dft"}, "notes": ["A learned potential took the relaxation's first steps, and DFT finished it. No distortion of lower symmetry was looked for, except any that an order of spins or orbitals brings, so the crystal may be unstable against one.", "The values with spin–orbit coupling rest on a further run, with no atom moved and the spins started along c. All the others leave it out.", "The hull is built from a list of measured and predicted phases of these elements, in the same method. Most of those were relaxed by a learned potential and then loosely by DFT, which in a few left the potential's cell as it was.", "In our tests the cohesive energies of 22 transition metals missed by 0.4 eV per atom on average, and a compound carries its elements' errors in proportion.", "A label such as Na1 counts that element's sites, in the structure's order.", "Our list of phases has no other structure of this formula, so none was compared.", "Its gap is called direct or indirect in the zone of the magnetic cell, which is twice as large as the crystal's primitive cell and folds its bands.", "Without a U, the gap in r²SCAN+rVV10 of a compound with moments on an open d shell can be several times too narrow.", "r²SCAN+rVV10 can choose the wrong magnetic order, or give one to a crystal that really has none."], "values": {"formation_energy_eV_per_atom": -0.909, "energy_above_hull_meV_per_atom": 36, "cohesive_energy_eV_per_atom": 3.41, "band_gap_eV": 1.56, "gap_is_direct": true, "least_direct_gap_eV": 1.56, "density_g_per_cm3": 3.96, "volume_Å3_per_atom": 28.08, "magnetic_order": "antiferromagnetic", "kind_of_order_is_decided_in_this_method": true, "net_moment_μB_per_formula_unit": 0.0, "formation_energy_with_spin_orbit_eV_per_atom": -0.907, "band_gap_with_spin_orbit_eV": 1.54, "dimensions_of_bonding": 3, "is_polar": false, "nearest_neighbours_Å": {"Mn–Se": 2.51, "Sn–Se": 2.54, "Na–Se": 2.83}, "neighbours": {"Na1": "4 Se at 2.83 Å [NaSe₄, with angles of 99 and 135°]", "Na2": "4 Se at 2.98 Å [NaSe₄, with angles of 101 and 129°]", "Mn": "4 Se at 2.51 Å [MnSe₄, with angles of 101 and 129°]", "Sn": "4 Se at 2.54 Å [SnSe₄ tetrahedron, angles 105 to 119°]", "Se": "1 Mn at 2.51 Å, 1 Sn at 2.54 Å and 2 Na at 2.83 and 2.98 Å"}, "lowest_mixture_of_other_formulas": [{"formula": "Na2SnSe3", "space_group": "C2/c", "share_of_atoms": 0.75, "formation_energy_eV_per_atom": -0.949, "structure_is_by_analogy": true}, {"formula": "MnSe", "space_group": "P6_3/mmc", "share_of_atoms": 0.25, "formation_energy_eV_per_atom": -0.93, "structure_is_from": "the Materials Project"}], "energy_above_that_mixture_meV_per_atom": 36}, "structure": {"cell": {"a": 6.863, "c": 9.539}, "sites": [["Na", "2a", 0, 0, 0], ["Na", "2c", 0, 0.5, 0.25], ["Mn", "2b", 0, 0, 0.5], ["Sn", "2d", 0, 0.5, 0.75], ["Se", "8g", 0.2059, 0.258, 0.6144]], "relaxed_in": "r²SCAN+rVV10", "before_relaxation": {"source": "a calculated one from the Open Quantum Materials Database", "space_group": "I-4", "cell": {"a": 6.788, "c": 10.155}, "sites": [["Na", "2a", 0, 0, 0], ["Na", "2c", 0, 0.5, 0.25], ["Mn", "2b", 0, 0, 0.5], ["Sn", "2d", 0, 0.5, 0.75], ["Se", "8g", 0.2054, 0.2525, 0.6168]]}}, "notes_on_the_results": {"notes": ["Through its 4 Se, each Na shares corners with 4 Na (Na–Se–Na 92°), 4 Mn and 4 Sn. Through its 4 Se, Mn shares corners with 8 Na and 4 Sn. Through its 4 Se, Sn shares corners with 8 Na and 4 Mn.", "The formation energy is relative to bcc Na, antiferromagnetic δ-Mn (lower in r²SCAN+rVV10 than its usual form), grey Sn and trigonal Se."], "on_the_method": {"known_error": "On compounds with a large volume per atom in our tests, it missed measured formation enthalpies by 0.06 eV per atom and volumes by 1.7% on average. Its competing phases and elements may have used any of our builds. Put on one zero, their energies agreed within 0.13 meV per atom in nine of ten, but about one magnetic run in fifty ended in another state."}}, "run_times": {"relaxation_and_ground_state": ["The learned potential PET-OMat, first guess at the structure, which DFT may not use (8 atoms): 6 s on 4 vCPUs (Intel Xeon).", "r²SCAN+rVV10 single point, 6 runs (spin-polarised): from 10 s (8 atoms, 3×3×3 k-mesh, light settings) to 22 s (8 atoms, 4×4×4 k-mesh) on 4 vCPUs (Intel Xeon), summing to 93 s.", "r²SCAN+rVV10 single point, 3 runs (spin-polarised): from 7 s (16 atoms, 16 k-points, light settings) to 17 s (16 atoms, 96 k-points) on 16 vCPUs (Intel Xeon), summing to 41 s.", "r²SCAN+rVV10 relaxation, 2 runs (8 atoms, 4×4×4 k-mesh, spin-polarised): 6 s (2 steps) and 12 s (7 steps) on 16 vCPUs.", "r²SCAN+rVV10 single point with band energies, 4 runs (16 atoms, spin-polarised): from 11 s (18 k-points, bands at 11 k-points) to 33 s (96 k-points, bands at 36 k-points) on 16 vCPUs (Intel Xeon), summing to 91 s.", "r²SCAN+rVV10+SOC single point with band energies (16 atoms, 18 k-points, bands at 11 k-points): 18 s on 16 vCPUs (AMD EPYC).", "Together these used 51 vCPU-minutes."]}}